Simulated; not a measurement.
{"formula": "PbPdTeO6", "space_group": "P-31c", "property": "band gap", "method": {"name": "HSE06, without phonons or spin–orbit coupling, but for the values that name the coupling", "program": "dft", "known_error": "We have no test on such crystals, and in our tests on nine compounds of Pd, Pt or Ir without moments, none an oxide, fluoride or chloride, HSE06 missed the measured gap by 0.3 eV on average, either way."}, "notes": ["HSE06's band edges were sought on its k-mesh, at points where the ground state's bands lie at or near their edges, and where its own levels pointed to a narrower gap. So a place that symmetry doesn't fix is usually taken from those bands, and is only rough.", "The change that spin–orbit coupling makes to the gap is from HSE06 made self-consistent with it.", "Coordinates of k are in the reciprocal axes of the conventional cell."], "values": {"band_gap_eV": 2.27, "gap_type": "indirect", "valence_top_at": "Γ", "conduction_bottom_at": "near k = (0.28, 0.28, 0.3)", "least_direct_gap_eV": 2.66, "least_direct_gap_at": "near k = (0.28, 0.28, 0.3)", "band_gap_with_spin_orbit_eV": 2.22, "least_direct_gap_with_spin_orbit_eV": 2.61}, "structure": {"cell": {"a": 5.213, "c": 10.856}, "sites": [["Pb", "2b", 0, 0, 0], ["Pd", "2c", "1/3", "2/3", 0.25], ["Te", "2d", "2/3", "1/3", 0.25], ["O", "12i", 0.0087, 0.3758, 0.6499]], "relaxed_in": "r²SCAN", "starting_structure": "a calculated one from the Alexandria database"}, "ground_state": {"method": "r²SCAN", "program": "dft", "energy_above_hull_meV_per_atom": 0, "band_gap_eV": 1.54, "band_gap_with_spin_orbit_eV": 1.51, "magnetic_order": "none"}, "run_times": {"this_property": ["HSE06 single point with band energies, 2 runs (18 atoms): 19 s (48 k-points, bands at 3 k-points) and 20 s (32 k-points, bands at 1 k-point) on 16 vCPUs.", "HSE06+SOC single point with band energies (18 atoms, 32 k-points, bands at 1 k-point): 1.9 min on 32 vCPUs (AMD EPYC).", "Together these used 70 vCPU-minutes."]}}